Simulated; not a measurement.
{"formula": "Ba2IrO4", "space_group": "I4/mmm", "property": "a calculation that gave no result", "of": {"calculation": "a core-hole calculation", "settings": {"element": "Ba", "functional": "hse06"}}, "method": {"name": "a core-hole calculation in HSE06, for the crystal as relaxed in r²SCAN", "program": "dft"}, "notes": ["The remaining notes are on the crystal's structure and ground state.", "Without a U, r²SCAN can turn an insulating oxide or halide with moments into a metal.", "The magnetic orders were compared without spin–orbit coupling, which is strong on Ir, and can change which is lowest.", "r²SCAN can give a metal moments that are too large, or that the real one lacks, and can choose the wrong order."], "caution": "The crystal's structure or ground state is in some doubt; see the notes after the results.", "structure": {"cell": {"a": 4.011, "c": 13.372}, "sites": [["Ba", "4e", 0, 0, 0.3546], ["Ir", "2a", 0, 0, 0], ["O", "4c", 0, 0.5, 0], ["O", "4e", 0, 0, 0.1544]], "relaxed_in": "r²SCAN", "starting_structure": "a calculated one from the Materials Project"}, "ground_state": {"method": "r²SCAN", "program": "dft", "energy_above_hull_meV_per_atom": 14, "magnetic_order": "ferromagnetic", "kind_of_order_is_decided_in_this_method": false}, "notes_on_the_results": {"notes": ["It was stopped before it finished.", "The remaining notes are on the crystal's structure and ground state.", "The magnetic order is undecided, since the lowest states are too close to rank with confidence.", "Spin–orbit coupling takes the ground state's largest spin moment from 0.41 to 0.21 μB."]}, "run_times": {"this_calculation": ["HSE06 single point (7 atoms, 256 k-points, spin-polarised): 3.5 min on 16 vCPUs (AMD EPYC).", "HSE06 ΔSCF core-level binding energy from a ground state and a core-hole run, unfinished (56 atoms, 32 k-points, spin-polarised): 6.0 h on 32 vCPUs (AMD EPYC).", "Together these used 193 vCPU-hours."]}}